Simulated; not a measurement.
{"formula": "Eu3Fe5O12", "space_group": "Ia-3d", "property": "the elastic constants, and the bulk, shear and Young's moduli", "method": {"name": "small strains, starting from the crystal as relaxed in PBE", "program": "our DFT code", "run_in": "PBE", "as_run": ["Our DFT code strained the relaxed crystal, in PBE."], "in_general": "The cell is strained slightly along each independent direction, its atoms are relaxed, and the elastic constants are read from the stresses, in the ground state's own method and magnetic order. The moduli are Hill's means for a dense polycrystal at 0 K. They say how a perfect crystal gives at first, and nothing of when it yields or breaks. Our DFT code, VASP or ABINIT gives the forces and stresses, and our own scripts fit the constants to them. Outside our DFT code they also relax the atoms, and they correct VASP's stress for its cutoff.", "caveats": ["The ground state's runs didn't search the filling of the open d or f shell, so a state of lower energy, perhaps with a gap, may have been missed."]}, "notes": ["Our DFT code strained the relaxed crystal, in PBE."], "values": {"bulk_modulus_in_GPa": 127, "shear_modulus_in_GPa": 55, "Young's_modulus_in_GPa": 143}, "structure": {"cell": {"a": 12.535}, "sites": [["Eu", "24c", 0.125, 0, 0.25], ["Fe", "16a", 0, 0, 0], ["Fe", "24d", 0.375, 0, 0.25], ["O", "96h", 0.0294, 0.0518, 0.6475]], "relaxed_in": "PBE", "starting_structure": "a measured one from the Crystallography Open Database"}, "notes_on_the_results": {"notes": ["Elastic constants in GPa (atoms relaxed under strains of about 2%): C₁₁ = 199, C₁₂ = 91.6, C₄₄ = 55.3.", "A polycrystal, by Hill's mean: bulk modulus 127 GPa, shear modulus 54.6 GPa, Young's modulus 143 GPa, Poisson's ratio 0.31."]}, "run_times": {"this_calculation": ["Our DFT code, PBE relaxation in a fixed cell for the elastic constants, 2 runs (80 atoms, 7×7×7 k-mesh, spin-polarised): 1.8 h (8 steps) and 3.4 h (12 steps) on 32 vCPUs.", "Our DFT code, PBE relaxation in a fixed cell for the elastic constants (80 atoms, 7×7×7 k-mesh, spin-polarised, 3 steps): 55 min on 16 vCPUs (Intel Xeon).", "Together these used 181 vCPU-hours."]}}